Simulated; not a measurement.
{"formula": "Sc4Pd3Pt2", "space_group": "C2/m", "property": "orbital make-up of the electronic states", "method": {"name": "r²SCAN, with Löwdin's projections of the states", "program": "our DFT code", "known_error": "In our tests on 61 crystals, our DFT code and VASP agreed within 0.05 eV on a centre and 1 point on a share nine times in ten, but another choice of orbitals often changes a share by 10 to 60% of itself, and typically moves a centre by 0.1 eV, or by 0.3 for an early metal's d and 0.7 for a metal's p."}, "notes": ["Our DFT code projects the states on free atoms' orbitals, made orthogonal by Löwdin's method, and our own script averages over energy, so counts and shares are approximate.", "A shell's centre is the mean energy of the middle 80% of its filled states, over all its element's atoms, and its marks are the means around their 10% and 90% points. Its count includes its share of the bonds, so a formally empty shell has one too.", "Energies are from the Fermi level, and states are counted down to −12 eV, or −17 for Sc 3d. A shell may have gaps between its marks, so its centre is a mean and needn't be a level. Weight in a distant band can pull a mark far out, and the centre too.", "Densities of states are of both spins, and are converged to about 5%, except beside narrow peaks and in dips. Those at the Fermi level are averaged over about 0.1 eV, so beside a steep edge they take in its tail.", "The rest of the states lies in shells that aren't named, such as most elements' outer s, or in no orbital, as between the atoms. Most metals' empty p shells aren't projected on, so their neighbours' counts and shares take in part of that weight.", "The d shell of Sc is wide enough to take in part of the neighbours' states, so its weight in the filled states and at the Fermi level can be too high.", "These states are calculated without spin–orbit coupling, which would split Pt 5d."], "structure": {"cell": {"a": 8.407, "b": 4.315, "c": 8.67, "beta": 97.32}, "sites": [["Sc", "4i", 0.0324, 0, 0.3357], ["Sc", "4i", 0.3429, 0, 0.114], ["Pd", "2a", 0, 0, 0], ["Pd", "4i", 0.3416, 0, 0.4405], ["Pt", "4i", 0.3158, 0, 0.788]], "relaxed_in": "r²SCAN", "starting_structure": "a calculated one from the Alexandria database"}, "values": {"filled_shells": {"Sc 3d": {"electrons_per_atom": 1.8, "centre_eV": -2.71, "lower_mark_eV": -4.9, "upper_mark_eV": -0.3}, "Pd 4d": {"electrons_per_atom": 9.3, "centre_eV": -3.33, "lower_mark_eV": -4.7, "upper_mark_eV": -1.9}, "Pt 5d": {"electrons_per_atom": 9.0, "centre_eV": -3.83, "lower_mark_eV": -4.8, "upper_mark_eV": -2.3}}, "states_at_the_fermi_level_per_eV_per_atom": 0.51, "mean_states_per_eV_per_atom_in_ranges_from_the_fermi_level": {"−1.5 to 0 eV": 0.45, "−0.3 to 0 eV": 0.5, "0 to 0.3 eV": 0.56, "0 to 1.5 eV": 0.86}, "shares_at_the_fermi_level_percent": {"Sc 3d": 52, "Pd 4d": 10, "Pt 5d": 7, "the rest": 32}, "states_at_the_fermi_level_per_eV_per_atom_of_its_element": {"Sc 3d": 0.6, "Pd 4d": 0.15, "Pt 5d": 0.16}}, "ground_state": {"method": "r²SCAN", "program": "our DFT code", "energy_above_hull_meV_per_atom": 72, "magnetic_order": "none"}, "notes_on_the_results": {"notes": ["Within 1.5 eV of the Fermi level the density of states, per eV and atom and averaged over about 0.1 eV, is highest (1.25) at +1.25 eV. Within 1.5 eV of the Fermi level it is lowest (0.35) at −0.40 eV."]}, "run_times": {"this_property": ["Our DFT code, r²SCAN single point with density of states (9 atoms, 324 k-points, 2,312-point k-mesh for the density of states): 30 s on 16 vCPUs (AMD EPYC)."]}}